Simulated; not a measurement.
{"formula": "BaSi0.875Ge0.125O3", "space_group": "P2_12_12_1", "property": "random alloy", "of": {"alloy": "BaSi1-xGexO3", "x": 0.125}, "method": {"name": "r²SCAN on a special quasirandom cell of 120 atoms, at 0 K and without the entropy of mixing; the gap is HSE06's without spin–orbit coupling, self-consistent on one k-point, plus what a dense mesh adds in the end members, and with degenerate band edges averaged", "program": "The DFT code, and icet 4.0 for the arrangement"}, "notes": ["In our tests two codes' mixing energies differed by up to 1.3 meV per atom, which here would be 0.06 eV in the interaction parameter.", "The cell holds only 3 Ge atoms, so it is a rough stand-in for a random alloy, above all for the bowing.", "The distances are means over each shared site's 4 nearest atoms.", "Coordinates of k are in the reciprocal axes of the conventional cell."], "values": {"band_gap_eV": 6.16, "band_gap_with_spin_orbit_eV": 6.16, "gap_type": "indirect", "valence_top_at": "near k = (0.4, 0, 0.11)", "conduction_bottom_at": "Γ", "least_direct_gap_eV": 6.34, "bowing_at_this_x_eV": 1.02, "end_members_gaps_in_this_structure_eV": {"BaSiO3": 6.38, "BaGeO3": 5.49}, "mixing_energy_meV_per_atom": 1.1, "interaction_parameter_eV_per_shared_site": 0.053, "formation_energy_eV_per_atom": -3.134, "density_g_per_cm3": 4.49, "volume_Å3_per_atom": 16.21, "volume_above_vegards_law_percent": 0.0, "mean_nearest_neighbour_distances_Å": {"Si–O": 1.63, "Ge–O": 1.76}}, "structure": {"cell": {"a": 4.595, "b": 5.632, "c": 12.526}, "sites": [["Ba", "4a", 0.2284, 0.1865, 0.1425], [{"Si": 0.875, "Ge": 0.125}, "4a", 0.1759, 0.8012, 0.9263], ["O", "4a", 0.1808, 0.28, 0.5443], ["O", "4a", 0.2403, 0.0791, 0.9046], ["O", "4a", 0.244, 0.6139, 0.832]], "relaxed_in": "r²SCAN", "starting_structure": "one between the relaxed BaSiO3 and BaGeO3, both begun in the structure of BaSiO3, which is a calculated one from the Materials Project"}, "ground_state": {"method": "r²SCAN", "program": "dft", "energy_above_hull_meV_per_atom": 16}, "notes_on_the_results": {"notes": ["Among measured and predicted phases the hull is of BaSiO3 (C2/c) and BaGeO3 (C2/c), and lies 15 meV per atom below the end members in this structure, from which the mixing energy is taken.", "The structure is the supercell's average, in BaSiO3's symmetry, and the atoms lie up to 0.18 Å from its sites. A learned potential took the relaxation's first steps, and DFT finished it.", "The formation energy is relative to bcc Ba, diamond Ge, diamond Si and O₂ molecules."], "on_the_method": {"known_error": "In our tests on 19 crystals other than halides to which it gave over 6 eV, HSE06 missed the measured gap, mostly an edge of absorption, by 0.65 eV on average, and was usually too narrow."}}, "run_times": {"this_property": ["r²SCAN single point, 2 runs (20 atoms): 29 s (32 k-points, spin-polarised) and 34 s (120 k-points) on 4 vCPUs (Intel Xeon 6975P-C).", "r²SCAN relaxation (20 atoms, 32 k-points, 6 steps): 26 s on 4 vCPUs (Intel Xeon 6975P-C).", "r²SCAN single point with band energies, 2 runs (20 atoms, 32 k-points): 12 s (bands at 10 k-points) and 47 s (bands at 73 k-points) on 4 vCPUs.", "The learned potential PET-MAD, first guess at the structure, which DFT may not use (20 atoms): 20 s on 4 vCPUs (AMD EPYC).", "r²SCAN single point, 5 runs (20 atoms): from 20 s to 31 s (both of those: 24 k-points, spin-polarised) on 4 vCPUs (AMD EPYC), summing to 2.0 min.", "r²SCAN relaxation, 2 runs (20 atoms, 24 k-points): 26 s (4 steps) and 29 s (6 steps) on 4 vCPUs (AMD EPYC).", "r²SCAN relaxation (120 atoms, 2×2×2 k-mesh, 6 steps): 98 s on 16 vCPUs (AMD EPYC).", "r²SCAN single point with band energies, 2 runs: 20 s (20 atoms, 24 k-points, bands at 72 k-points) and 39 s (120 atoms, 1 k-point, bands at 5 k-points) on 16 vCPUs (AMD EPYC).", "r²SCAN single point with band energies, 4 runs (20 atoms): from 9 s (6 k-points, bands at 4 k-points) to 30 s (24 k-points, bands at 19 k-points) on 4 vCPUs (AMD EPYC), summing to 76 s.", "The learned potential PET-MAD, relaxations of the shaken end members, with the choice of their supercell (120 atoms): 1.8 min on 4 vCPUs (AMD EPYC).", "HSE06 single point with band energies, 4 runs (20 atoms, bands at 4 k-points): from 18 s (18 k-points) to 28 s (6 k-points) on 16 vCPUs (AMD EPYC), summing to 95 s.", "icet and the learned potential PET-MAD, search for a special quasirandom structure, and its relaxation to start DFT from (120 atoms): 79 s on 4 vCPUs (AMD EPYC).", "r²SCAN+SOC single point with band energies (20 atoms, 6 k-points, bands at 4 k-points): 37 s on 4 vCPUs (AMD EPYC).", "r²SCAN+SOC single point with band energies (20 atoms, 6 k-points, bands at 4 k-points): 16 s on 16 vCPUs (AMD EPYC).", "HSE06 single point with unfolded bands (120 atoms, 1 k-point, bands at 4 k-points): 45 min on 16 vCPUs (AMD EPYC).", "Together these used 14 vCPU-hours.", "Its runs, timed or not, include those on its pure end members."]}}